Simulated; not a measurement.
{"material": "amorphous SiO₂/largely crystalline HfO₂ with an oxide layer of 50% Mg and 50% Tm, at 3.6×10¹⁴ cations/cm²", "family": "thinner and thicker dipole layers between amorphous silica and largely crystalline hafnia", "design": {"dopant": "Mg", "codopant": "Tm", "share": 50, "cations": 4}, "added_cations_1e14_per_cm2": {"Mg": 1.81, "Tm": 1.81}, "method": "Learned potentials made this structure. NEP89 quenched the two films, and PET-MAD relaxed them, and then, with every mass set to 25 u, melted the middle of the stack at 5000 K, held it at 3200 K for 4.5 ps, cooled it to 1400 K in 9 ps and then to 100 K, and relaxed it. r²SCAN in our DFT code at 500 eV (PAW, Γ point, dipole correction) then relaxed it for up to 12 steps, towards 0.12 eV/Å. Atoms tagged 0 stayed where the potentials put them, and those tagged 2 moved as one body. The undoped stacks' and crystalline oxides' values were calculated beforehand in our DFT code, with the same PAW files. A threshold shift is the vacuum step of a blank, which is the same stack with a layer of HfO₂, less this stack's. The learned potential is poor for open 4f shells, so it melted Lu in place of Tm, and only the DFT relaxation tells the two apart. There Tm is trivalent, with its 4f electrons held in the core, so their levels are left out of the gap. The blank's layer has as many cations as this one. What HSE06 adds to the blank is taken from a blank with eight. No cell was tested for whether bonds still join the silica to the hafnia.", "check_against_measurements": "At this dose the method failed its check. With La, Al and Y, mean shifts from the blank were 0.165 V off, where predicting no shift gives 0.166, though the three came out in the measured order. From the stack with no layer, which wasn't the check's zero, they were 0.05 V off. The measured values were interpolated or scaled from other doses, and the other elements and quantities are unchecked at this one. Measured with Mg alone, in other stacks: −0.2 V (Ritzenthaler et al., ICICDT 2015) and −0.5 V (Sato et al., VLSI Symposium 2008), both at unknown doses. No measured shift was compared for Tm.", "limits": "There is no silicon channel, gate metal or fixed charge, and the layer was put at the interface by hand. The potentials have no explicit long-range electrostatics. PET-MAD's energies favour large dipoles more than r²SCAN's do, so it probably exaggerates differences between layers. The slab's free faces can set its gap. The melt's height is fixed by an assumed volume for each oxide, which the added thickness mostly repeats.", "note": "This is one small glass. Its step scatters from glass to glass by 0.6 to 1.2 V, depending on the layer, so only the mean of many is a prediction. A state's shares are as our DFT code divides it among the atoms, and another division would give other shares.", "caution": "Some of these results are doubtful; see the notes after them.", "zero_of_the_shifts": "The blank only adds HfO₂ to HfO₂, which should shift nothing, yet its vacuum step lies 0.21 ± 0.05 V from that of the stack with no layer, for an unknown cause. So the zero of these shifts is unsure by about that much, and those from the blank were mostly more negative than the measured ones.", "threshold_shift_of_all_cells_V": {"mean": -0.26, "standard_error": 0.084, "cells": 127, "mean_from_the_stack_with_no_layer": -0.047}, "left_out_of_the_mean_because": "the gap was under 0.2 eV", "r2SCAN": {"vacuum_step_hafnia_less_silica_eV": -2.47, "slab_gap_eV": 0.061, "highest_filled_state_shares": {"Si": 0.05, "O": 0.95, "Hf": 0.0, "Tm": 0.0, "Mg": 0.0}, "lowest_empty_state_shares": {"Si": 0.0, "O": 0.43, "Hf": 0.57, "Tm": 0.0, "Mg": 0.0}, "threshold_shift_V": 0.65, "largest_force_left_eV_per_angstrom": 0.036, "dopants": {"Mg": {"effective_coordination_number": 3.85, "oxygen_bond_angstrom": 1.972, "share_of_its_oxygens_on_Si": 0.71, "share_of_its_oxygens_on_Hf": 0.57}, "Tm": {"effective_coordination_number": 5.28, "oxygen_bond_angstrom": 2.237, "share_of_its_oxygens_on_Si": 0.75, "share_of_its_oxygens_on_Hf": 0.58}}, "Si_O_Si_bridges": 40, "oxygens_on_one_Si": 16, "O_O_bonds": 0}, "structure_from_the_learned_potentials": {"cell_angstrom": [10.5, 10.5, 28.0], "elements": "Si Si Si O O O O O Si O O O O O O O O O Si O Si O O O Si O O O O O Si O Si O O Si Si O Si Si Si O O O Si O O O Si O O Si O Si Si O O O O O O O O Si O O O Si Si O Si Si Hf O O Hf Hf O Hf O O O O O O Hf O Hf O Hf Hf O O Hf Hf O O O O Hf O O Hf O O O O Hf Hf Hf O Hf O O O O O Hf O O O O O Hf O Hf Hf O Hf O O O Hf O Hf O O O O O Hf O O O O Tm O O Tm Mg O O Mg", "tags": "101000110010010110110100101010110101100011110110011011010001100101011000122122212221121222221212122211121121112211112121112121221111222221211121111111111", "positions_angstrom": [[5.271, 8.436, 11.615], [5.356, 6.507, 6.09], [5.235, 2.458, 9.188], [4.18, 5.397, 5.929], [1.628, 4.806, 5.857], [1.114, 8.47, 8.024], [4.914, 4.158, 9.474], [2.604, 5.767, 13.495], [8.049, 5.33, 6.302], [6.78, 2.412, 8.755], [2.68, 2.989, 14.316], [6.089, 2.103, 6.238], [2.906, 4.525, 8.153], [5.432, 1.944, 13.178], [0.042, 10.028, 6.225], [9.646, 3.748, 12.231], [5.07, 9.107, 16.762], [6.75, 5.894, 5.497], [3.613, 5.363, 9.291], [3.041, 1.318, 12.242], [1.043, 8.726, 6.432], [5.427, 8.051, 10.043], [2.514, 9.02, 5.873], [9.442, 9.755, 8.558], [8.508, 4.31, 11.187], [4.476, 9.098, 7.776], [0.776, 8.595, 13.503], [7.927, 3.803, 6.81], [5.043, 10.031, 11.827], [8.487, 1.21, 7.007], [7.951, 7.038, 12.494], [4.955, 2.007, 10.725], [0.017, 8.71, 9.182], [2.382, 1.496, 18.853], [3.513, 2.834, 6.216], [4.599, 1.066, 12.039], [9.84, 2.545, 13.354], [0.571, 7.324, 5.771], [4.574, 1.642, 6.589], [4.758, 7.742, 8.61], [1.167, 8.087, 15.03], [9.114, 4.832, 9.793], [0.695, 1.687, 13.146], [2.764, 8.026, 15.2], [0.358, 5.767, 6.21], [1.375, 6.973, 11.542], [0.532, 9.174, 10.689], [5.62, 6.753, 7.673], [9.351, 6.058, 8.736], [3.385, 5.385, 10.925], [8.177, 6.501, 13.972], [4.083, 9.208, 6.195], [4.014, 7.57, 12.235], [2.788, 6.454, 12.076], [9.804, 0.37, 7.429], [9.663, 7.383, 9.534], [4.896, 7.964, 5.471], [0.142, 5.61, 7.831], [4.504, 1.344, 8.194], [2.713, 0.372, 14.634], [5.874, 7.185, 15.297], [0.369, 1.413, 8.134], [4.37, 0.25, 5.771], [6.343, 8.674, 15.82], [9.456, 5.36, 5.475], [9.298, 7.767, 12.049], [3.315, 7.041, 8.776], [0.358, 8.185, 11.979], [2.23, 1.506, 13.671], [8.207, 6.273, 7.622], [3.06, 4.377, 6.53], [7.349, 2.369, 7.219], [6.944, 1.314, 14.611], [9.878, 5.258, 22.473], [6.381, 8.065, 22.528], [7.822, 10.174, 18.398], [1.131, 9.216, 22.097], [9.88, 0.008, 22.474], [8.128, 3.965, 22.102], [7.182, 3.354, 15.026], [1.13, 7.746, 20.707], [1.128, 5.222, 20.515], [2.878, 5.258, 22.469], [0.738, 1.072, 16.561], [5.704, 4.594, 16.616], [2.88, 1.382, 20.999], [10.102, 1.601, 18.793], [8.132, 9.215, 22.102], [6.376, 2.815, 22.529], [6.379, 1.379, 21.004], [1.129, 3.966, 22.097], [8.127, 2.494, 20.715], [7.335, 3.236, 11.22], [2.88, 6.632, 20.999], [7.914, 5.284, 18.487], [4.638, 10.471, 20.516], [6.241, 3.943, 18.906], [2.88, 8.068, 22.524], [4.635, 5.222, 20.517], [4.63, 3.966, 22.099], [3.182, 4.02, 18.651], [8.437, 3.539, 17.62], [0.984, 10.48, 18.172], [8.13, 7.745, 20.713], [9.712, 9.304, 18.385], [0.382, 6.679, 15.477], [8.129, 5.219, 20.519], [4.482, 3.555, 15.113], [9.574, 7.661, 17.061], [4.649, 5.249, 18.342], [4.632, 7.746, 20.711], [9.877, 1.38, 21.002], [6.486, 9.852, 14.712], [8.247, 6.076, 16.617], [3.55, 6.946, 18.697], [6.32, 6.477, 18.855], [8.129, 10.47, 20.519], [6.602, 2.659, 17.426], [6.379, 5.256, 22.476], [9.62, 6.519, 18.745], [3.358, 4.996, 15.966], [0.645, 3.865, 17.085], [1.128, 10.471, 20.515], [9.79, 2.35, 16.615], [9.883, 8.067, 22.525], [4.468, 8.772, 18.724], [4.633, 9.216, 22.1], [1.127, 2.495, 20.708], [1.474, 3.241, 18.77], [8.596, 1.524, 13.535], [6.577, 1.252, 18.827], [7.582, 5.649, 11.665], [6.381, 6.629, 21.003], [4.63, 2.496, 20.71], [9.879, 6.631, 21.001], [6.38, 0.006, 22.478], [2.881, 0.008, 22.467], [7.98, 1.137, 16.537], [2.878, 2.818, 22.523], [5.264, 1.903, 16.014], [7.066, 5.392, 15.152], [2.807, 9.602, 17.954], [9.88, 2.817, 22.526], [7.773, 8.711, 16.685], [6.411, 9.068, 19.012], [1.354, 4.734, 15.166], [6.652, 7.997, 12.317], [10.097, 3.326, 14.785], [5.587, 4.026, 11.804], [3.33, 9.756, 15.998], [0.523, 8.956, 16.265], [5.33, 4.891, 13.803], [3.992, 6.581, 14.766]]}, "structure_after_r2SCAN": {"cell_angstrom": [10.5, 10.5, 28.0], "elements": "Si Si Si O O O O O Si O O O O O O O O O Si O Si O O O Si O O O O O Si O Si O O Si Si O Si Si Si O O O Si O O O Si O O Si O Si Si O O O O O O O O Si O O O Si Si O Si Si Hf O O Hf Hf O Hf O O O O O O Hf O Hf O Hf Hf O O Hf Hf O O O O Hf O O Hf O O O O Hf Hf Hf O Hf O O O O O Hf O O O O O Hf O Hf Hf O Hf O O O Hf O Hf O O O O O Hf O O O O Tm O O Tm Mg O O Mg", "tags": "101000110010010110110100101010110101100011110110011011010001100101011000122122212221121222221212122211121121112211112121112121221111222221211121111111111", "positions_angstrom": [[5.214, 8.493, 11.598], [5.356, 6.507, 6.09], [5.232, 2.461, 9.169], [4.18, 5.397, 5.929], [1.628, 4.806, 5.857], [1.114, 8.47, 8.024], [4.896, 4.173, 9.489], [2.679, 5.851, 13.535], [8.049, 5.33, 6.302], [6.78, 2.412, 8.755], [2.516, 3.19, 14.315], [6.089, 2.103, 6.238], [2.906, 4.525, 8.153], [5.465, 2.005, 13.125], [0.042, 10.028, 6.225], [9.576, 3.86, 12.178], [4.829, 9.276, 16.722], [6.75, 5.894, 5.497], [3.599, 5.372, 9.284], [3.041, 1.452, 12.317], [1.043, 8.726, 6.432], [5.409, 8.071, 10.048], [2.514, 9.02, 5.873], [9.442, 9.755, 8.558], [8.434, 4.348, 11.126], [4.476, 9.098, 7.776], [0.616, 8.758, 13.464], [7.927, 3.803, 6.81], [4.97, 10.08, 11.829], [8.487, 1.21, 7.007], [7.866, 7.058, 12.425], [4.919, 2.02, 10.703], [0.017, 8.71, 9.182], [2.108, 1.923, 18.804], [3.513, 2.834, 6.216], [4.577, 1.127, 12.04], [9.79, 2.71, 13.323], [0.571, 7.324, 5.771], [4.574, 1.642, 6.589], [4.758, 7.742, 8.61], [0.951, 8.337, 15.013], [9.068, 4.824, 9.747], [0.616, 1.828, 13.068], [2.545, 8.244, 15.206], [0.358, 5.767, 6.21], [1.282, 6.956, 11.66], [0.538, 9.172, 10.684], [5.62, 6.753, 7.673], [9.351, 6.058, 8.736], [3.357, 5.441, 10.928], [8.098, 6.48, 13.891], [4.083, 9.208, 6.195], [3.925, 7.675, 12.209], [2.759, 6.506, 12.079], [9.804, 0.37, 7.429], [9.694, 7.363, 9.555], [4.896, 7.964, 5.471], [0.142, 5.61, 7.831], [4.504, 1.344, 8.194], [2.502, 0.589, 14.703], [5.768, 7.404, 15.245], [0.369, 1.413, 8.134], [4.37, 0.25, 5.771], [6.157, 8.892, 15.832], [9.456, 5.36, 5.475], [9.209, 7.807, 12.014], [3.315, 7.041, 8.776], [0.272, 8.222, 11.965], [2.12, 1.69, 13.666], [8.207, 6.273, 7.622], [3.06, 4.377, 6.53], [7.349, 2.369, 7.219], [6.837, 1.527, 14.682], [9.616, 5.668, 22.464], [6.119, 8.475, 22.519], [7.606, 10.531, 18.414], [0.869, 9.626, 22.088], [9.618, 0.418, 22.465], [7.867, 4.375, 22.093], [7.478, 3.54, 15.38], [0.868, 8.156, 20.698], [0.866, 5.631, 20.506], [2.616, 5.668, 22.46], [0.322, 1.412, 16.506], [5.546, 4.867, 16.588], [2.618, 1.792, 20.99], [9.872, 1.963, 18.829], [7.87, 9.625, 22.093], [6.115, 3.225, 22.52], [6.117, 1.789, 20.995], [0.867, 4.376, 22.088], [7.865, 2.904, 20.706], [7.279, 3.264, 11.204], [2.618, 7.042, 20.99], [7.651, 5.657, 18.496], [4.376, 10.881, 20.507], [5.959, 4.316, 18.905], [2.619, 8.478, 22.515], [4.373, 5.632, 20.508], [4.368, 4.376, 22.09], [2.866, 4.448, 18.704], [8.257, 3.855, 17.838], [0.715, 10.905, 18.132], [7.868, 8.155, 20.704], [9.502, 9.662, 18.366], [0.178, 6.938, 15.467], [7.867, 5.628, 20.51], [4.225, 3.864, 15.145], [9.374, 7.992, 17.072], [4.379, 5.595, 18.307], [4.37, 8.156, 20.702], [9.615, 1.79, 20.992], [6.347, 10.096, 14.753], [8.083, 6.368, 16.62], [3.289, 7.307, 18.692], [6.042, 6.852, 18.828], [7.867, 10.879, 20.51], [6.43, 3.007, 17.47], [6.117, 5.666, 22.467], [9.373, 6.891, 18.77], [3.188, 5.323, 16.058], [0.386, 4.204, 17.029], [0.866, 10.881, 20.506], [9.445, 2.786, 16.501], [9.621, 8.477, 22.516], [4.224, 9.125, 18.717], [4.371, 9.626, 22.09], [0.865, 2.905, 20.699], [1.163, 3.642, 18.761], [8.532, 1.743, 13.666], [6.315, 1.604, 18.854], [7.493, 5.697, 11.566], [6.119, 7.039, 20.994], [4.368, 2.906, 20.7], [9.617, 7.04, 20.992], [6.118, 0.416, 22.469], [2.619, 0.418, 22.458], [7.754, 1.358, 16.665], [2.616, 3.228, 22.514], [5.19, 2.28, 15.916], [6.98, 5.546, 15.172], [2.572, 10.005, 17.96], [9.618, 3.227, 22.517], [7.55, 8.959, 16.733], [6.145, 9.46, 18.995], [1.179, 5.025, 15.159], [6.568, 8.031, 12.337], [10.1, 3.593, 14.674], [5.524, 4.028, 11.775], [3.078, 9.949, 16.031], [0.316, 9.249, 16.212], [5.374, 4.847, 13.834], [3.848, 6.9, 14.824]]}, "notes_on_the_results": {"known_limit": "Where our DFT code holds a lanthanide's 4f shell in the core, it uses pslibrary's PAW files with an added f projector. That projector was set by agreement with VASP, so a repeat in VASP isn't wholly independent. "}, "run_times": ["melt and quench of 2 cells with the learned potential PET-MAD, 64 runs (153 atoms): 1,889 to 3,567 s each on 4 vCPUs (AMD EPYC, Intel Xeon).", "r²SCAN relaxation in our DFT code, 128 runs (153 atoms): 100 to 646 s each on 16 vCPUs (AMD EPYC, Intel Xeon).", "HSE06 single point in our DFT code, 4 runs (153 atoms): 414 to 759 s each on 16 vCPUs (AMD EPYC)."]}